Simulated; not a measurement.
{"formula": "YAgSeS", "space_group": "P2_1", "property": "dielectric response", "method": {"name": "r²SCAN perturbation theory, at 0 K", "program": "dft", "known_error": "In our tests against measurements, in r²SCAN, electronic permittivities over 5, in transition metals' compounds, were typically 16% too high (12 crystals), and static ones under 20 in those compounds were 13% off (10, mostly measured at room temperature)."}, "notes": ["In our tests on crystals that have gaps under 1.5 eV and no Pb or Bi, the electronic permittivity was up to 40% off.", "The indices and the reflectance, at normal incidence, hold well below the gap and above the vibrations, and the polarisability is by Clausius and Mossotti's relation. A single permittivity is a mean over directions, and the single index and the reflectance follow from the mean electronic permittivity. The principal indices are listed lowest first, and the birefringence is their spread.", "Tensors have x along a and y in the plane of a and b, and a Born tensor is that of the atom at its site's listed position, with a row for each direction of the field.", "The listed frequencies are harmonic, at Γ and transverse, with each degenerate set given once. Stability away from Γ wasn't calculated.", "The static permittivity is for a cell that keeps its shape, so it leaves out any part from a piezoelectric strain.", "The remaining notes are on the crystal's structure and ground state.", "r²SCAN puts Cu's and Ag's filled d levels too high, so such a compound's gap is typically 0.6 to 1.1 eV too narrow, and can close."], "caution": "Some of these results are doubtful; see the notes after them.", "structure": {"cell": {"a": 4.185, "b": 6.666, "c": 6.667, "beta": 91.06}, "sites": [["Ag", "2a", 0.0009, 0, 0.2519], ["Y", "2a", 0.2267, 0.4922, 0.2648], ["Se", "2a", 0.2782, 0.1967, 0.9499], ["S", "2a", 0.261, 0.7945, 0.5489]], "relaxed_in": "r²SCAN", "starting_structure": "a calculated one from the Open Quantum Materials Database"}, "values": {"static_permittivity": 17.1, "electronic_permittivity": 7.4, "ionic_permittivity": 9.68, "refractive_index": 2.72, "principal_refractive_indices": [2.637, 2.759, 2.766], "birefringence": 0.13, "reflectance_below_the_gap": 0.214, "electronic_polarisability_Å3_per_formula_unit": 15.1, "static_permittivity_tensor": [[16.7, 0, 0.3], [0, 17.3, 0], [0.3, 0, 17.3]], "electronic_permittivity_tensor": [[6.95, 0, -0.05], [0, 7.65, 0], [-0.05, 0, 7.61]], "born_charges_e": [{"site": "Ag", "mean": 0.98, "tensor": [[0.8, 0, 0.02], [0.01, 1.07, 0.09], [0.02, -0.09, 1.06]]}, {"site": "Y", "mean": 4.29, "tensor": [[4.42, -0.02, -0.1], [-0.02, 4.22, 0.15], [-0.05, 0.17, 4.23]]}, {"site": "Se", "mean": -2.54, "tensor": [[-2.51, 0.07, 0.09], [0.11, -2.54, -0.8], [0.12, -0.76, -2.55]]}, {"site": "S", "mean": -2.73, "tensor": [[-2.71, 0, -0.01], [-0.1, -2.75, -0.84], [-0.09, -0.86, -2.75]]}], "infrared_active_frequencies_cm-1": [37, 66, 66, 70, 76, 88, 89, 124, 141, 145, 153, 163, 167, 172, 186, 193, 210, 227, 227, 253, 285], "permittivity_that_each_adds": [0.02, 0.14, 0.18, 0.03, 0.0, 0.0, 0.04, 0.08, 1.93, 0.88, 1.6, 0.96, 0.35, 0.39, 0.86, 0.18, 1.09, 0.12, 0.07, 0.48, 0.28], "other_optical_frequencies_cm-1": [], "highest_polar_longitudinal_frequency_cm-1": 312}, "ground_state": {"method": "r²SCAN", "program": "dft", "energy_above_hull_meV_per_atom": 20, "magnetic_order": "none"}, "notes_on_the_results": {"notes": ["The k-mesh may be coarse for the vibrations. It wasn't refined further, since a small error in their forces would change the static permittivity by under 4%.", "The least direct gap is only 1.43 eV in r²SCAN, whose gaps are usually too narrow, so the electronic permittivity and the figures that grow with it may be too large. In our tests r²SCAN's ε∞ was 7% above measurement in GaAs, but 29% in Cu₂O, whose band edge has d states.", "Of the 9.68 that the ions add to the mean permittivity, 1.93 comes from the vibration at 141 cm⁻¹ (kinetic energy 53% Se and 43% Y), 1.60 from that at 153 cm⁻¹ (65% Se, 17% Y and 15% Ag) and 1.09 from that at 210 cm⁻¹ (79% S and 14% Y). The lowest vibration that adds 0.1 or more is at 66 cm⁻¹ (56% Ag, 25% Y and 15% Se), and adds 0.14. The polar vibrations' mean frequency, weighted by what each adds and taken over inverse squares, is 150 cm⁻¹.", "The lowest optical vibration's kinetic energy is 93% Ag, and the highest one's 91% S."]}, "run_times": {"this_property": ["r²SCAN DFPT Γ-point phonons, permittivity and Born charges with their ground state (8 atoms, 128 k-points, further k-points of its own for the field's response): 47 s on 16 vCPUs (AMD EPYC)."]}}